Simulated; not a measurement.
{"formula": "Cu4Au", "space_group": "Immm", "property": "relaxed structure and formation energy", "method": {"name": "r²SCAN", "program": "dft", "known_error": "On alloys and other crystals with few anions or none in our tests, it missed measured formation enthalpies by 0.05 eV per atom and volumes by 1.5% on average. Its competing phases and elements may have used any of our builds. Put on one zero, their energies agreed within 0.13 meV per atom in nine of ten, but about one magnetic run in fifty ended in another state."}, "notes": ["A learned potential took the relaxation's first steps, and DFT finished it. No distortion of lower symmetry was looked for, except any that an order of spins or orbitals brings, so the crystal may be unstable against one.", "The values with spin–orbit coupling rest on a further run, with no atom moved. All the others leave it out.", "The hull is built from a list of measured and predicted phases of these elements, in the same method. Most of those were relaxed by a learned potential and then loosely by DFT, which in a few left the potential's cell as it was.", "In our tests the cohesive energies of 22 transition metals missed by 0.4 eV per atom on average, and a compound carries its elements' errors in proportion.", "The states at the Fermi level are averaged over about 0.1 eV.", "A label such as Cu1 counts that element's sites, in the structure's order.", "The formation energy is relative to fcc Cu and fcc Au."], "values": {"formation_energy_eV_per_atom": -0.008, "energy_above_hull_meV_per_atom": 26, "cohesive_energy_eV_per_atom": 3.81, "band_gap_eV": 0.0, "states_at_fermi_level_per_eV_per_atom": 0.28, "unenhanced_sommerfeld_coefficient_mJ_per_K2_per_mol_of_atoms": 0.66, "density_g_per_cm3": 11.75, "volume_Å3_per_atom": 12.75, "magnetic_order": "none", "formation_energy_with_spin_orbit_eV_per_atom": -0.016, "band_gap_with_spin_orbit_eV": 0.0, "states_at_fermi_level_with_spin_orbit_per_eV_per_atom": 0.28, "dimensions_of_bonding": 3, "is_polar": false, "nearest_neighbours_Å": {"Cu–Cu": 2.5, "Cu–Au": 2.68}, "neighbours": {"Cu1": "11 Cu at 2.50 to 2.68 Å and 1 Au at 2.75 Å [cuboctahedron]", "Cu2": "8 Cu (7 at 2.50 to 2.68 and 1 at 3.03 Å) and 4 Au at 2.68 Å [cuboctahedron]", "Au": "10 Cu (8 at 2.68 and 2 at 2.75 Å) and 2 Au at 2.68 Å [cuboctahedron]"}, "lowest_mixture_of_other_formulas": [{"formula": "Cu3Au", "space_group": "Pm-3m", "share_of_atoms": 0.8, "formation_energy_eV_per_atom": -0.041, "structure_is_from": "the Materials Project"}, {"formula": "Cu", "share_of_atoms": 0.2}], "energy_above_that_mixture_meV_per_atom": 26}, "structure": {"cell": {"a": 2.684, "b": 3.514, "c": 13.515}, "sites": [["Cu", "4i", 0, 0, 0.2032], ["Cu", "4i", 0, 0, 0.3879], ["Au", "2a", 0, 0, 0]], "relaxed_in": "r²SCAN", "before_relaxation": {"source": "a calculated one from the Alexandria database", "space_group": "Immm", "cell": {"a": 2.706, "b": 3.59, "c": 13.659}, "sites": [["Cu", "4i", 0, 0, 0.2032], ["Cu", "4i", 0, 0, 0.3885], ["Au", "2a", 0, 0, 0]]}}, "notes_on_the_results": {"notes": ["Another structure of this formula, one from Alexandria in space group I4/m, lies 15 meV per atom below the crystal. That structure has a formation energy of −0.022 eV per atom and 12.8 Å³ per atom, and is listed with 5 atoms in its primitive cell. On its own mesh of k-points, that structure's gap is zero in r²SCAN.", "No lower state came from starting with parallel spins."]}, "run_times": {"relaxation_and_ground_state": ["The learned potential PET-MAD, first guess at the structure, which DFT may not use (5 atoms): 11 s on 4 vCPUs (AMD EPYC).", "r²SCAN single point, 5 runs (5 atoms): from 6 s (480 k-points, light settings) to 13 s (1,620 k-points) on 4 vCPUs (AMD EPYC), summing to 46 s.", "r²SCAN relaxation (5 atoms, 560 k-points, 5 steps): 16 s on 4 vCPUs (AMD EPYC).", "r²SCAN relaxation (5 atoms, 1,620 k-points, 5 steps): 11 s on 16 vCPUs (AMD EPYC).", "r²SCAN single point with band energies (5 atoms, 640 k-points, bands at 535 k-points): 22 s on 4 vCPUs (AMD EPYC).", "r²SCAN single point with density of states (5 atoms, 384 k-points, 3,072-point k-mesh for the density of states): 17 s on 4 vCPUs (AMD EPYC).", "r²SCAN+SOC single point with density of states (5 atoms, 384 k-points, 3,072-point k-mesh for the density of states): 16 s on 16 vCPUs (AMD EPYC).", "Together these used 15 vCPU-minutes."]}}